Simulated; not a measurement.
{"formula": "NiSnCl6", "space_group": "P-31c", "property": "band gap", "method": {"name": "HSE06, without phonons or spin–orbit coupling, but for the values that name the coupling", "program": "dft", "known_error": "In our tests on 44 magnetic insulators of 3d metals, HSE06 missed the measured gap, mostly an edge of absorption, by 0.7 eV on average, and was usually too wide."}, "notes": ["Excitations within a partly filled d shell can absorb light far below this gap.", "That is with the moments along c, and is only an estimate, since a magnet's band edges may be other states in the two methods.", "The remaining notes are on the crystal's structure and ground state.", "r²SCAN+U+rVV10 can choose the wrong magnetic order, or give one to a crystal that really has none."], "structure": {"cell": {"a": 6.148, "c": 11.67}, "sites": [["Ni", "2a", 0, 0, 0.25], ["Sn", "2c", "1/3", "2/3", 0.25], ["Cl", "12i", 0.0158, 0.3285, 0.1312]], "relaxed_in": "r²SCAN+U+rVV10 (U = 2.4 eV on Ni)", "starting_structure": "a calculated one, made by putting other elements into a structure from the Materials Project or the Crystallography Open Database and relaxing it with the learned potential PET-OMat"}, "values": {"band_gap_eV": 4.18, "gap_type": "direct", "valence_top_at": "Γ", "conduction_bottom_at": "Γ", "least_direct_gap_eV": 4.18, "band_gap_with_spin_orbit_eV": 4.17, "sizes_of_the_largest_moments_within_atomic_spheres_μB": {"Ni": 1.69}}, "ground_state": {"method": "r²SCAN+U+rVV10", "program": "dft", "energy_above_hull_meV_per_atom": 0, "band_gap_eV": 3.34, "band_gap_with_spin_orbit_eV": 3.33, "magnetic_order": "antiferromagnetic"}, "notes_on_the_results": {"notes": ["The gap with spin–orbit coupling is HSE06's, less the 0.01 eV that the coupling takes from the gap in r²SCAN+U+rVV10 on this structure."]}, "run_times": {"this_property": ["HSE06 single point with band energies (16 atoms, 18 k-points, bands at 6 k-points, spin-polarised): 1.9 min on 16 vCPUs (Intel Xeon)."]}}